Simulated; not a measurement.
{"what": "The least recoil energy that knocks TiF off a surface, as in sputtering and in the ion step of plasma atomic layer etching", "surface": "fluorinated anatase TiO₂(001), with 4.7 terminal F per nm²", "kick": "It's given to the group TiF, led by its Ti, along the outward normal. All its atoms get the same velocity, whereas a real collision usually hits one. Of a recoil of the Ti alone, only 72% would be the motion of the group as a whole, so its threshold could be quite different.", "series": "Other records change the material, its ending, the modifier, its coverage, the kicked atoms or the angle.", "method": "Born–Oppenheimer molecular dynamics in plane-wave PAW DFT, with r²SCAN in VASP, a cutoff of 400 eV and no dipole correction. It has Γ alone, Gaussian smearing of 0.08 eV, whose free energy it follows, and the PAW files F, O and Ti_pv.", "search": "The kicked atoms are given one common velocity, and the rest start still, at 0 K. Velocity Verlet moves them on VASP's forces, with no thermostat and a time step that keeps each move under about 0.1 Å. As bonds stretch, the electrons are solved again from spin-polarised starts, and a lower state is taken. A trial near the threshold then goes back to about where that state became the lower. The energy that it still gains is added to the outward motion of the kicked atoms and their ligands. A trial ends once the leading atom has turned back, or has come clear, with whatever it carries, by 2.5 Å more than the covalent radii's sum and at least 4 Å, or by 0.8 Å less once it's over the whole slab and pulled by under 0.2 eV/Å. One that does neither in 1.6 ps or 700 steps, or that nears the slab's next image, counts as not leaving. One that is clear counts as leaving if it has energy to spare. That is its kinetic energy along the normal, less the binding that remains and the numerical drift of the total energy, of which a hot molecule, or one with atoms that weren't kicked, is charged only its rise's share. The binding comes from the slab and the fragment calculated apart, each neutral and as it stands. Kicks are tried until one that takes it off and one that doesn't lie within 6%. That assumes that a stronger kick never does less, which can fail where the atom runs into others or can take them with it. Where that seemed likely, a weaker kick was tried too.", "limits": "This is one site and one direction, and counts only the first flight. What leaves is taken to be neutral, and the electrons stay in their lowest state that was found. Their total spin is free to change, which a real flight may be too quick for, and would then cost more. There are no vibrations, which would spread the threshold, and no spin–orbit coupling, which would lower it for a heavy open-shell atom. It isn't the ion energy at which sputtering begins, since an ion passes on only part of its energy, and that has to be turned outwards.", "check_against_measurements": "Three thresholds in r²SCAN were checked against electron-beam damage. A threshold's largest part is the energy to free an atom, which was checked by 24 elements' cohesive energies, without zero-point or spin–orbit terms. In r²SCAN those are a mean of 0.36 eV (6%) off, and the differences between elements 0.51 eV (25%), of which 94% have the right sign. The three thresholds meet the marks that were set beforehand, and those differences miss theirs, of 20%. Neither check has a surface of this sort, so it's unchecked.", "slab": "Ti₃₆F₁₂O₆₆, over 128 Å². The slab was cut from the bulk crystal, with 4 trilayers, of which the lowest 2 are held. In every third row of its Ti–O–Ti bridges each O was exchanged for two F, at places that were sought with the learned potential PET-MAD and ranked in r²SCAN+rVV10. Its back has the same ending, which is held too. The spacing of the opened rows is this cell's, and the slab leaves out the real clean face's reconstruction. Its lattice is r²SCAN+rVV10's, from our DFT code. Its free atoms were relaxed in r²SCAN in VASP, to a largest force of 0.04 eV/Å.", "threshold_in_r²SCAN": {"eV": 14.7, "between_eV": [14.62, 15.42], "found": "where the spare energy vanishes, by interpolation", "the_Ti_leaves_just_above_it_as": "TiFO"}, "the_kicked_atoms": {"about": "In r²SCAN, before the kick. Bonds are judged by distance, up to 1.25 times the covalent radii's sum, but none is counted between a compound's cations, and only one for an H on a non-metal. Bader's charges scatter by about 0.1 e between like atoms.", "kicked_mass_Da": 66.9, "depth_of_the_Ti_under_the_highest_atom_Å": 1.45, "bonds_to_the_rest_Å": {"Ti–O": [1.79, 1.96, 1.96, 2.04]}, "bonds_within_the_group_Å": {"Ti–F": [1.76]}, "Bader_charges_e": {"the_kicked_Ti": 2.27, "the_whole_group": 1.7, "mean_of_the_atoms_that_hold_it": {"O": -1.14}}, "the_slab's_gap_on_these_k_points_eV": 2.87}, "frozen_removal_energy": {"about": "The energy to take the kicked atoms far away with every atom frozen, theirs and the slab's, as single points on the r²SCAN structure. The slab and the free atoms are each neutral, and each the lowest that a few starting spins led to. The other methods start from r²SCAN's electronic states, and only rVV10 has long-range dispersion. Nothing relaxes, so it's more than a desorption energy.", "eV": {"r²SCAN": 16.64, "r²SCAN+rVV10": 16.89, "PBEsol": 16.91, "RPBE": 15.2, "HSE06": 16.29}, "the_methods": "agree that it costs energy", "spread_eV": 1.71, "spread_%_of_r²SCAN's": 10.3, "moments_in_r²SCAN_μB": {"free TiF": 3, "the slab that is left": 3.0}}, "trials_in_r²SCAN": [{"kick_eV": 14.62, "outcome": "TiFO comes clear, but would fall back", "after_fs": 167, "steps_calculated": 84, "highest_rise_of_the_group's_centre_Å": 4.77, "kinetic_energy_along_the_normal_eV": 1.04, "binding_that_remains_eV": 0.93, "spare_eV": -0.11, "gained_by_changes_of_spin_state_eV": 0.03, "drift_of_the_total_energy_%_of_the_kick": 2.3}, {"kick_eV": 15.42, "outcome": "TiFO leaves", "after_fs": 137, "steps_calculated": 75, "highest_rise_of_the_group's_centre_Å": 4.65, "kinetic_energy_along_the_normal_eV": 1.8, "binding_that_remains_eV": 0.57, "spare_eV": 1.0, "gained_by_changes_of_spin_state_eV": 0.03, "drift_of_the_total_energy_%_of_the_kick": 2.1}, {"kick_eV": 23.6, "outcome": "TiFO leaves", "after_fs": 86, "steps_calculated": 66, "highest_rise_of_the_group's_centre_Å": 4.93, "kinetic_energy_along_the_normal_eV": 9.67, "binding_that_remains_eV": 0.97, "spare_eV": 8.58, "gained_by_changes_of_spin_state_eV": 0.03, "drift_of_the_total_energy_%_of_the_kick": 0.6}], "the_slowest_flight_that_left": {"about": "In r²SCAN, after the kick of 15.42 eV. The rise, the kinetic energy and the pull are along the normal, for the centre of mass of the kicked atoms with any ligands that hung on them, less any that have broken away. Their moment is that within the PAW spheres, which hold only part of it.", "columns": ["fs", "rise_Å", "kinetic_energy_eV", "the_cell's_potential_energy_eV", "pull_back_eV_per_Å", "moment_μB"], "rows": [[8.05, 0.53, 13.94, 1.4, 4.56, 0.0], [16.15, 1.02, 11.33, 3.36, 6.0, 0.0], [26.0, 1.54, 7.99, 5.36, 6.85, 0.0], [37.24, 2.01, 4.85, 7.71, 5.61, 0.0], [53.52, 2.54, 2.69, 9.24, 4.14, 0.0], [74.21, 3.02, 1.7, 10.68, -2.01, 0.0], [94.18, 3.53, 2.65, 11.12, -0.51, 0.36], [111.55, 4.02, 2.82, 10.29, 1.17, 0.38], [131.7, 4.53, 1.71, 11.55, -0.26, 0.68]], "hardest_pull_eV_per_Å": 6.92, "at_a_rise_of_Å": 1.68, "as_TiFO_comes_clear": {"angle_from_the_normal_deg": 7, "kinetic_energy_of_its_sideways_motion_eV": 0.02, "kinetic_energy_of_its_rotation_and_vibration_eV": 0.38, "kinetic_energy_of_the_slab_eV": 1.75, "largest_move_of_an_atom_of_the_slab_Å": 0.64}}, "tests_of_the_method": {"The frozen removal energy in r²SCAN on a shifted 2×2 mesh": {"eV": 16.69, "difference_eV": 0.04, "difference_%": 0.3}, "The whole search in r²SCAN with half the time step": {"eV": 14.64, "difference_eV": -0.06, "difference_%": -0.4, "between_eV": [14.28, 15.07]}}, "structure": {"about": "In Å, with atoms counted from 0.", "cell": [[11.325, 0.0, 0.0], [0.0, 11.325, 0.0], [0.0, 0.0, 24.1]], "symbols": ["F", "F", "F", "F", "F", "F", "O", "O", "O", "O", "O", "O", "Ti", "Ti", "Ti", "Ti", "Ti", "Ti", "Ti", "Ti", "Ti", "O", "O", "O", "O", "O", "O", "O", "O", "O", "O", "O", "O", "O", "O", "O", "O", "O", "O", "Ti", "Ti", "Ti", "Ti", "Ti", "Ti", "Ti", "Ti", "Ti", "O", "O", "O", "O", "O", "O", "O", "O", "O", "O", "O", "O", "O", "O", "O", "O", "O", "O", "Ti", "Ti", "Ti", "Ti", "Ti", "Ti", "Ti", "Ti", "Ti", "O", "O", "O", "O", "O", "O", "O", "O", "O", "O", "O", "O", "O", "O", "O", "O", "O", "O", "Ti", "Ti", "Ti", "Ti", "Ti", "Ti", "Ti", "Ti", "Ti", "O", "O", "O", "O", "O", "O", "F", "F", "F", "F", "F", "F"], "positions": [[7.544, 4.325, 2.0], [11.319, 6.907, 2.008], [3.768, 4.335, 2.008], [3.769, 6.906, 2.009], [11.319, 4.337, 2.009], [7.546, 6.896, 2.016], [7.543, 9.63, 2.818], [11.322, 9.633, 2.818], [3.769, 9.632, 2.819], [11.318, 1.609, 2.819], [3.77, 1.609, 2.82], [7.545, 1.607, 2.821], [7.544, 3.295, 3.405], [11.32, 7.946, 3.406], [3.77, 7.946, 3.407], [3.77, 3.296, 3.407], [11.319, 3.296, 3.407], [7.545, 7.944, 3.408], [11.319, 11.283, 3.589], [7.544, 11.28, 3.59], [3.769, 11.283, 3.59], [9.432, 3.503, 3.857], [5.658, 3.503, 3.857], [1.882, 3.5, 3.858], [1.882, 7.74, 3.858], [5.657, 7.74, 3.858], [9.433, 7.743, 3.859], [9.432, 11.28, 3.949], [1.882, 11.284, 3.949], [5.657, 11.283, 3.949], [7.545, 3.715, 5.383], [11.32, 3.714, 5.383], [3.77, 3.715, 5.383], [11.32, 7.528, 5.384], [7.545, 7.529, 5.384], [3.77, 7.529, 5.384], [11.32, 11.285, 5.504], [7.545, 11.282, 5.504], [3.769, 11.283, 5.504], [9.433, 3.74, 5.813], [1.884, 3.74, 5.813], [5.659, 3.74, 5.813], [9.433, 7.505, 5.814], [1.882, 7.504, 5.814], [5.657, 7.505, 5.814], [9.432, 11.286, 5.899], [5.657, 11.286, 5.899], [1.882, 11.285, 5.899], [1.882, 5.622, 6.229], [9.433, 5.622, 6.229], [5.658, 5.622, 6.229], [5.657, 1.847, 6.27], [9.431, 1.847, 6.27], [1.882, 1.847, 6.27], [1.881, 9.396, 6.271], [5.657, 9.396, 6.272], [9.433, 9.396, 6.272], [9.442, 11.284, 7.876], [1.868, 11.284, 7.876], [5.66, 11.284, 7.874], [5.66, 3.742, 7.821], [1.869, 3.743, 7.823], [9.443, 3.743, 7.823], [1.869, 7.508, 7.863], [5.66, 7.508, 7.861], [9.442, 7.508, 7.863], [1.879, 1.867, 8.216], [5.658, 1.867, 8.214], [9.434, 1.867, 8.216], [1.88, 9.381, 8.319], [5.658, 9.381, 8.314], [9.432, 9.381, 8.32], [1.881, 5.633, 8.278], [9.431, 5.634, 8.28], [5.658, 5.632, 8.275], [3.767, 1.854, 8.613], [11.319, 1.854, 8.623], [7.548, 1.855, 8.615], [3.767, 9.421, 8.746], [11.318, 9.42, 8.763], [7.548, 9.42, 8.75], [3.767, 5.597, 8.704], [7.547, 5.598, 8.708], [11.319, 5.598, 8.718], [1.883, 1.866, 10.184], [5.657, 1.867, 10.176], [9.431, 1.867, 10.186], [9.428, 9.58, 10.308], [1.886, 9.58, 10.304], [5.657, 5.43, 10.235], [5.657, 9.587, 10.285], [1.886, 5.437, 10.25], [9.428, 5.438, 10.253], [3.771, 1.86, 10.539], [11.32, 1.86, 10.547], [7.543, 1.861, 10.54], [11.319, 9.822, 10.758], [7.54, 5.215, 10.701], [3.773, 5.215, 10.696], [3.773, 9.822, 10.751], [7.54, 9.823, 10.755], [11.32, 5.217, 10.702], [11.322, 3.528, 11.304], [3.781, 3.526, 11.298], [7.53, 3.526, 11.302], [3.782, 0.201, 11.308], [7.529, 0.201, 11.31], [11.322, 0.201, 11.318], [11.325, 8.833, 12.208], [7.499, 6.272, 12.103], [3.817, 8.837, 12.202], [3.816, 6.273, 12.095], [7.498, 8.84, 12.21], [11.324, 6.278, 12.101]], "held_atoms": [0, 1, 2, 3, 4, 5, 6, 7, 8, 9, 10, 11, 12, 13, 14, 15, 16, 17, 18, 19, 20, 21, 22, 23, 24, 25, 26, 27, 28, 29, 30, 31, 32, 33, 34, 35, 36, 37, 38, 39, 40, 41, 42, 43, 44, 45, 46, 47, 48, 49, 50, 51, 52, 53, 54, 55, 56], "kicked_atoms": [96, 108], "direction_of_the_kick": [0, 0, 1], "moves_of_over_0.2_Å_by_the_end_of_the_trial_at_15.42_eV": {"O 76": [0.0, 0.37, -0.01], "O 79": [0.0, -0.17, -0.22], "O 84": [-0.14, -0.3, 0.01], "O 86": [0.14, -0.3, 0.02], "O 87": [-0.22, 0.0, 0.07], "O 88": [0.25, -0.02, 0.07], "Ti 93": [-0.05, -0.16, 0.12], "Ti 94": [0.0, 0.32, -0.09], "Ti 95": [0.04, -0.17, 0.12], "Ti 96": [0.0, 0.27, 4.48], "Ti 99": [0.13, -0.08, 0.28], "Ti 100": [-0.1, -0.08, 0.26], "Ti 101": [0.0, 0.29, -0.13], "O 102": [0.0, 0.26, -0.07], "O 103": [-0.23, -0.08, -0.03], "O 104": [0.24, -0.08, -0.04], "O 105": [-0.04, -0.04, 0.26], "O 106": [0.03, -0.03, 0.26], "O 107": [0.0, -0.77, 2.47], "F 108": [0.0, 1.2, 5.07], "F 110": [-0.27, 0.15, 0.38], "F 112": [0.2, 0.13, 0.37], "F 113": [0.0, 0.56, -0.31]}}, "run_times": ["r²SCAN relaxation in VASP (114 atoms): 916 s on 32 vCPUs (AMD EPYC).", "single point in VASP (r²SCAN), 9 runs (111 to 114 atoms): 135 to 3,457 s each on 32 vCPUs (AMD EPYC, Intel Xeon).", "single points of a free atom or molecule in VASP, in several spin states (r²SCAN), 6 runs (2 to 3 atoms): 123 to 252 s each on 16 vCPUs (AMD EPYC, Intel Xeon).", "a leg of a r²SCAN trajectory in VASP, 23 runs (114 atoms): 908 to 9,454 s each on 32 vCPUs (AMD EPYC, Intel Xeon).", "single points in VASP (r²SCAN, r²SCAN+rVV10, PBEsol, RPBE), 2 runs (112 to 114 atoms): 155 to 1,010 s each on 32 vCPUs (AMD EPYC).", "single points of a free atom or molecule in VASP, in several spin states (r²SCAN, r²SCAN+rVV10, PBEsol, RPBE) (2 atoms): 357 s on 16 vCPUs (Intel Xeon).", "r²SCAN single point in VASP, with Bader's charges by critic2 (114 atoms): 170 s on 32 vCPUs (AMD EPYC).", "single points in VASP (r²SCAN, HSE06), 2 runs (112 to 114 atoms): 933 to 2,477 s each on 32 vCPUs (AMD EPYC, Intel Xeon).", "single points of a free atom or molecule in VASP, in several spin states (r²SCAN, HSE06) (2 atoms): 291 s on 16 vCPUs (Intel Xeon)."]}